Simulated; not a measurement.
{"formula": "Tb3WO6(BO3)", "space_group": "P6_3", "property": "infrared spectrum", "method": {"name": "r²SCAN, from the harmonic vibrations at Γ and the Born charges", "program": "our DFT code", "known_error": "In our tests of r²SCAN on 200 measured infrared and Raman lines of 41 crystals, half of the frequencies were within 1.6% and nine in ten within 7%, soft ones worst, but no intensity was compared with a measurement; none of those tests used our PAW files with 4f in the core."}, "notes": ["By symmetry, the optical modes are 14E2, seen in Raman spectra alone; 13A + 13E1, seen in both Raman and infrared spectra; and 14B, seen in neither.", "Only a few kinds of bond are examined in naming a mode's motion, so it may also stretch others.", "The lines are at their harmonic, transverse frequencies. Stability away from Γ wasn't calculated. Intensities are areas, averaged over directions and for a mole of the formula as it's written. A relative one has the largest as 100, and is null where symmetry forbids the line. Brackets give the direction of the field that is absorbed. Only the main shares of the kinetic energy are given.", "The values leave out spin–orbit coupling.", "The remaining notes are on the crystal's structure and ground state.", "Tb is calculated as trivalent, with its 4f electrons held in the core, so their moment and levels are left out. Its PAW file is pslibrary's, regenerated with an added f projector that was set by agreement with VASP.", "Tb's filled 4f level can really lie above the anions' bands, and narrow the gap greatly.", "The gap in r²SCAN is usually too narrow, unless a real 4f level lies inside it.", "The ground state's values with spin–orbit coupling are our DFT code's without it, plus the changes that VASP finds in r²SCAN, since our DFT code can't add it with our PAW files that hold 4f electrons in the core."], "values": {"infrared_active_lines": 26, "strongest_line_cm-1": 1341, "its_intensity_km_per_mol": 2370, "total_intensity_km_per_mol": 12812, "highest_polar_longitudinal_frequency_cm-1": 1379, "lines": [{"frequency_cm-1": 93, "symmetry": "A (∥ c)", "relative_intensity": 0, "raman_active": true, "kinetic_energy": "Tb 80%, O 19%"}, {"frequency_cm-1": 96, "symmetry": "B", "relative_intensity": null, "raman_active": false, "kinetic_energy": "Tb 58%, W 35%"}, {"frequency_cm-1": 97, "symmetry": "E2", "relative_intensity": null, "raman_active": true, "kinetic_energy": "Tb 73%, W 24%"}, {"frequency_cm-1": 98, "symmetry": "E1 (⊥ c)", "relative_intensity": 0, "raman_active": true, "kinetic_energy": "Tb 79%, O 17%"}, {"frequency_cm-1": 105, "symmetry": "B", "relative_intensity": null, "raman_active": false, "kinetic_energy": "Tb 61%, W 23%, O 16%"}, {"frequency_cm-1": 112, "symmetry": "E2", "relative_intensity": null, "raman_active": true, "kinetic_energy": "Tb 81%"}, {"frequency_cm-1": 122, "symmetry": "E1 (⊥ c)", "relative_intensity": 3, "raman_active": true, "kinetic_energy": "Tb 96%"}, {"frequency_cm-1": 127, "symmetry": "B", "relative_intensity": null, "raman_active": false, "kinetic_energy": "O 51%, Tb 47%"}, {"frequency_cm-1": 131, "symmetry": "A (∥ c)", "relative_intensity": 0, "raman_active": true, "kinetic_energy": "Tb 52%, O 34%"}, {"frequency_cm-1": 137, "symmetry": "E2", "relative_intensity": null, "raman_active": true, "kinetic_energy": "Tb 82%"}, {"frequency_cm-1": 154, "symmetry": "A (∥ c)", "relative_intensity": 13, "raman_active": true, "kinetic_energy": "O 67%, Tb 22%"}, {"frequency_cm-1": 159, "symmetry": "E1 (⊥ c)", "relative_intensity": 16, "raman_active": true, "kinetic_energy": "W 36%, Tb 35%, O 29%"}, {"frequency_cm-1": 179, "symmetry": "E2", "relative_intensity": null, "raman_active": true, "kinetic_energy": "Tb 46%, W 28%, O 25%"}, {"frequency_cm-1": 186, "symmetry": "B", "relative_intensity": null, "raman_active": false, "kinetic_energy": "Tb 91%"}, {"frequency_cm-1": 189, "symmetry": "A (∥ c)", "relative_intensity": 2, "raman_active": true, "kinetic_energy": "Tb 49%, O 29%, W 20%"}, {"frequency_cm-1": 213, "symmetry": "E1 (⊥ c)", "relative_intensity": 27, "raman_active": true, "kinetic_energy": "O 72%, Tb 16%"}, {"frequency_cm-1": 214, "symmetry": "E2", "relative_intensity": null, "raman_active": true, "kinetic_energy": "O 78%"}, {"frequency_cm-1": 232, "symmetry": "A (∥ c)", "relative_intensity": 4, "raman_active": true, "kinetic_energy": "O 57%, Tb 26%, W 17%"}, {"frequency_cm-1": 255, "symmetry": "B", "relative_intensity": null, "raman_active": false, "kinetic_energy": "O 69%, Tb 22%"}, {"frequency_cm-1": 256, "symmetry": "E2", "relative_intensity": null, "raman_active": true, "kinetic_energy": "O 84%"}, {"frequency_cm-1": 262, "symmetry": "E1 (⊥ c)", "relative_intensity": 11, "raman_active": true, "kinetic_energy": "O 78%"}, {"frequency_cm-1": 265, "symmetry": "B", "relative_intensity": null, "raman_active": false, "kinetic_energy": "O 70%, W 16%"}, {"frequency_cm-1": 267, "symmetry": "A (∥ c)", "relative_intensity": 18, "raman_active": true, "kinetic_energy": "O 79%"}, {"frequency_cm-1": 301, "symmetry": "E2", "relative_intensity": null, "raman_active": true, "kinetic_energy": "O 93%"}, {"frequency_cm-1": 301, "symmetry": "E1 (⊥ c)", "relative_intensity": 26, "raman_active": true, "kinetic_energy": "O 92%"}, {"frequency_cm-1": 306, "symmetry": "B", "relative_intensity": null, "raman_active": false, "kinetic_energy": "O 94%"}, {"frequency_cm-1": 311, "symmetry": "A (∥ c)", "relative_intensity": 2, "raman_active": true, "kinetic_energy": "O 91%"}, {"frequency_cm-1": 320, "symmetry": "E1 (⊥ c)", "relative_intensity": 19, "raman_active": true, "kinetic_energy": "O 93%"}, {"frequency_cm-1": 375, "symmetry": "E2", "relative_intensity": null, "raman_active": true, "kinetic_energy": "O 98%", "motion": "turns BO₃ groups"}, {"frequency_cm-1": 378, "symmetry": "B", "relative_intensity": null, "raman_active": false, "kinetic_energy": "O 80%, B 18%", "motion": "shifts BO₃ groups"}, {"frequency_cm-1": 394, "symmetry": "A (∥ c)", "relative_intensity": 69, "raman_active": true, "kinetic_energy": "O 88%"}, {"frequency_cm-1": 398, "symmetry": "B", "relative_intensity": null, "raman_active": false, "kinetic_energy": "O 88%"}, {"frequency_cm-1": 405, "symmetry": "E1 (⊥ c)", "relative_intensity": 74, "raman_active": true, "kinetic_energy": "O 91%"}, {"frequency_cm-1": 442, "symmetry": "E2", "relative_intensity": null, "raman_active": true, "kinetic_energy": "O 95%"}, {"frequency_cm-1": 499, "symmetry": "E1 (⊥ c)", "relative_intensity": 20, "raman_active": true, "kinetic_energy": "O 97%"}, {"frequency_cm-1": 504, "symmetry": "E2", "relative_intensity": null, "raman_active": true, "kinetic_energy": "O 95%"}, {"frequency_cm-1": 548, "symmetry": "A (∥ c)", "relative_intensity": 9, "raman_active": true, "kinetic_energy": "O 99%"}, {"frequency_cm-1": 562, "symmetry": "E2", "relative_intensity": null, "raman_active": true, "kinetic_energy": "O 99%"}, {"frequency_cm-1": 569, "symmetry": "E1 (⊥ c)", "relative_intensity": 0, "raman_active": true, "kinetic_energy": "O 99%"}, {"frequency_cm-1": 574, "symmetry": "A (∥ c)", "relative_intensity": 22, "raman_active": true, "kinetic_energy": "O 98%", "motion": "stretches W–O"}, {"frequency_cm-1": 580, "symmetry": "B", "relative_intensity": null, "raman_active": false, "kinetic_energy": "O 97%", "motion": "stretches W–O"}, {"frequency_cm-1": 601, "symmetry": "E2", "relative_intensity": null, "raman_active": true, "kinetic_energy": "O 92%", "motion": "bends BO₃ groups"}, {"frequency_cm-1": 605, "symmetry": "B", "relative_intensity": null, "raman_active": false, "kinetic_energy": "O 98%"}, {"frequency_cm-1": 617, "symmetry": "E1 (⊥ c)", "relative_intensity": 12, "raman_active": true, "kinetic_energy": "O 91%", "motion": "bends BO₃ groups"}, {"frequency_cm-1": 675, "symmetry": "A (∥ c)", "relative_intensity": 14, "raman_active": true, "kinetic_energy": "B 78%, O 22%", "motion": "bends BO₃ groups"}, {"frequency_cm-1": 696, "symmetry": "E2", "relative_intensity": null, "raman_active": true, "kinetic_energy": "O 93%", "motion": "stretches W–O"}, {"frequency_cm-1": 708, "symmetry": "E1 (⊥ c)", "relative_intensity": 68, "raman_active": true, "kinetic_energy": "O 95%", "motion": "stretches W–O"}, {"frequency_cm-1": 789, "symmetry": "B", "relative_intensity": null, "raman_active": false, "kinetic_energy": "B 79%, O 21%", "motion": "bends BO₃ groups"}, {"frequency_cm-1": 834, "symmetry": "B", "relative_intensity": null, "raman_active": false, "kinetic_energy": "O 99%", "motion": "stretches W–O"}, {"frequency_cm-1": 841, "symmetry": "A (∥ c)", "relative_intensity": 11, "raman_active": true, "kinetic_energy": "O 99%", "motion": "stretches W–O"}, {"frequency_cm-1": 950, "symmetry": "B", "relative_intensity": null, "raman_active": false, "kinetic_energy": "O 100%", "motion": "stretches B–O symmetrically"}, {"frequency_cm-1": 961, "symmetry": "A (∥ c)", "relative_intensity": 0, "raman_active": true, "kinetic_energy": "O 100%", "motion": "stretches B–O symmetrically"}, {"frequency_cm-1": 1287, "symmetry": "E2", "relative_intensity": null, "raman_active": true, "kinetic_energy": "B 72%, O 28%", "motion": "stretches B–O antisymmetrically"}, {"frequency_cm-1": 1341, "symmetry": "E1 (⊥ c)", "relative_intensity": 100, "raman_active": true, "kinetic_energy": "B 74%, O 26%", "motion": "stretches B–O antisymmetrically"}]}, "structure": {"cell": {"a": 8.478, "c": 5.363}, "sites": [["Tb", "6c", 0.0833, 0.358, 0], ["W", "2b", "1/3", "2/3", 0.458], ["B", "2a", 0, 0, 0.3368], ["O", "6c", 0.0523, 0.181, 0.3462], ["O", "6c", 0.1337, 0.619, 0.2245], ["O", "6c", 0.1977, 0.7315, 0.6653]], "relaxed_in": "r²SCAN", "starting_structure": "a calculated one from the Materials Project"}, "ground_state": {"method": "r²SCAN", "program": "our DFT code", "energy_above_hull_meV_per_atom": 3, "magnetic_order_without_4f_moments": "none"}, "notes_on_the_results": {"notes": ["The Born charges, as means over directions and each element's atoms, are 4.00 for Tb, 6.26 for W, 2.22 for B and −2.27 for O. A line's dipole needn't follow from the mean Born charges, since their principal values run from 0.95 to 2.85 for B and from −3.99 to −1.07 for O."]}, "run_times": {"this_property": ["Our DFT code, r²SCAN DFPT Γ-point phonons, permittivity and Born charges with their ground state (28 atoms, 45 k-points): 39 min on 4 vCPUs (AMD EPYC 9R45)."]}}